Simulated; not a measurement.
{"formula": "C24H24N10O2Pd", "space_group": "P-1", "property": "refractive index and optical absorption", "method": {"name": "r²SCAN+rVV10 by independent particles, moved to HSE06's gap, without excitons, local fields, phonons or spin–orbit coupling", "program": "dft", "known_error": "In our tests on three crystals of molecules or rare-gas atoms the refractive index was 6 to 9% too high, partly because their relaxed cells are denser than the measured ones."}, "notes": ["If this gap lies between the filled and the empty d levels of Pd, excitations within that shell can absorb light far below it.", "The onsets rest on HSE06's gap, which is too narrow in such crystals, and leave out excitons, which lower a real edge and so take back much of that error, or reverse it. In our two tests, that gap lay 0.3 and 0.4 eV above the measured edge of absorption.", "Coordinates of k are in the reciprocal axes of the conventional cell."], "caution": "The crystal's structure or ground state is in some doubt; see the notes after the results.", "structure": {"cell": {"a": 7.714, "b": 8.441, "c": 9.618, "alpha": 74.18, "beta": 70.87, "gamma": 87.4}, "sites": [["Pd", "1a", 0, 0, 0], ["C", "2i", 0.1734, 0.7389, 0.4507], ["C", "2i", 0.1925, 0.9791, 0.2237], ["C", "2i", 0.2117, 0.9062, 0.377], ["C", "2i", 0.2321, 0.5761, 0.1007], ["C", "2i", 0.2455, 0.4493, 0.223], ["C", "2i", 0.245, 0.7629, 0.6575], ["C", "2i", 0.2729, 0.0029, 0.4498], ["C", "2i", 0.2855, 0.9308, 0.5938], ["C", "2i", 0.3323, 0.1752, 0.9883], ["C", "2i", 0.3688, 0.7007, 0.0321], ["C", "2i", 0.486, 0.3032, 0.9109], ["C", "2i", 0.4884, 0.4336, 0.7845], ["O", "2i", 0.2246, 0.3331, 0.6004], ["N", "2i", 0.0563, 0.9248, 0.1939], ["N", "2i", 0.1926, 0.6674, 0.5867], ["N", "2i", 0.2229, 0.1518, 0.9152], ["N", "2i", 0.3218, 0.0968, 0.1323], ["N", "2i", 0.382, 0.4447, 0.2808], ["H", "2i", 0.0301, 0.1636, 0.7186], ["H", "2i", 0.1153, 0.5777, 0.0611], ["H", "2i", 0.1287, 0.6582, 0.3972], ["H", "2i", 0.1427, 0.3486, 0.2781], ["H", "2i", 0.1987, 0.4463, 0.6094], ["H", "2i", 0.2568, 0.2188, 0.8035], ["H", "2i", 0.2568, 0.7018, 0.7687], ["H", "2i", 0.2984, 0.3516, 0.4918], ["H", "2i", 0.3107, 0.1321, 0.3925], ["H", "2i", 0.3281, 1.0027, 0.6556], ["H", "2i", 0.3658, 0.8025, 0.9359], ["H", "2i", 0.3812, 0.4421, 0.7332]], "relaxed_in": "r²SCAN+rVV10", "starting_structure": "a measured one from the Crystallography Open Database"}, "values": {"refractive_index_at_long_wavelengths": 1.86, "electronic_permittivity": 3.45, "refractive_index_at_589_nm": 1.92, "refractive_index_at_589_nm_by_polarisation": {"at 48° from b": 1.59, "at 54° from c": 2.05, "at 33° from a": 2.08}, "birefringence_at_long_wavelengths": 0.425, "birefringence_at_589_nm": 0.489, "abbe_number": 16, "onset_of_direct_absorption_at_1_per_μm_eV": 3.06, "onset_above_band_gap_eV": 0.12, "onset_of_direct_absorption_at_10_per_μm_eV": 4.04, "direct_absorption_at_589_nm_per_μm": 0, "efficiency_of_an_ideal_solar_cell_0.5_μm_thick_by_direct_absorption_percent": 3.3}, "ground_state": {"method": "r²SCAN+rVV10", "program": "dft", "energy_above_hull_meV_per_atom": 188, "magnetic_order": "none"}, "notes_on_the_results": {"notes": ["Every transition is moved up by 0.97 eV, which makes the least direct gap 2.95 eV, as in HSE06. That is also its band gap, to within 0.02 eV.", "The transition across r²SCAN+rVV10's least direct gap, at the zone-boundary point k = (0, 0.5, 0), is weak: its Kane energy 2|p|²/m is 0.05 eV, as a mean over polarisations. The first transition at that point whose mean Kane energy is 1 eV or more lies 1.07 eV higher.", "Some polarisation reaches 1 per μm at 2.98 eV, and each has done so by 3.42 eV. But they don't all reach it at once until 3.98 eV.", "Up to 10 eV, the mean ε₂, smoothed by 0.1 eV, has 5 peaks, of which the lowest in energy and the most prominent are 1.9 at 4.2 eV, 3.6 at 5.2 eV, 4.0 at 6.5 eV and 1.7 at 8.1 eV.", "Sunlight (AM1.5G) offers 2.2 mA/cm² above the band gap of 2.94 eV, of which a film 500 nm thick on a mirror, with no reflection at its front, absorbs 1.4. With only the radiative loss of a perfect absorber with that gap, a film's efficiency would be 3.3%.", "The remaining notes are on the crystal's structure and ground state.", "In our tests on crystals of molecules, so narrow a gap in r²SCAN+rVV10 was typically 25 to 40% narrower than HSE06's."]}, "run_times": {"this_property": ["HSE06 single point with band energies (61 atoms, 18 k-points, bands at 7 k-points): 50 s on 32 vCPUs (Intel Xeon).", "r²SCAN+rVV10 single point with independent-particle optics (61 atoms, 36 k-points, 247 bands, k·p interpolation between the k-points): 98 s on 16 vCPUs (Intel Xeon).", "r²SCAN+rVV10 single point with independent-particle optics (61 atoms, 36 k-points, 1 k-point for the optics, 83 empty bands): 56 s on 16 vCPUs (Intel Xeon).", "Together these used 68 vCPU-minutes."]}}